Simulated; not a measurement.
{"formula": "BaGaNbO5", "space_group": "C2/c", "property": "phonon spectrum", "method": {"name": "harmonic phonons by finite displacements in r²SCAN", "program": "Our DFT code for the forces and phonopy 4.13 for the interpolation, with our own scripts for the force constants and sums", "known_error": "In our tests of r²SCAN, 11 of 136 crystals with a measured structure had an imaginary mode, and in 7 crystals whose lowest mode was at 20i to 73i cm⁻¹, VASP's lay within 9 cm⁻¹ of it."}, "notes": ["The force constants are from frozen waves at 6 distinct wavevectors, on a superlattice that is at least 11 Å across.", "The LO–TO splitting is from Born charges and ε∞ found by perturbation theory in our DFT code with r²SCAN.", "The zone's boundary is listed only where a wave doubles the cell.", "The dispersion's lines are in the reciprocal axes of the conventional cell, and run from Γ up to the wave that doubles the primitive cell. A point with * is interpolated, which is least sure for the lowest branches, and can make a real mode imaginary. At ζ = 0 the longitudinal modes have their shift for that direction.", "A negative frequency is an imaginary one.", "Wavevectors q are in the reciprocal axes of the conventional cell. After ≡ comes the shortest equivalent one.", "The remaining notes are on the crystal's structure and ground state.", "In a wide-gap oxide of Ti, V, Nb, Ta, Mo or W, the gap in r²SCAN is typically 0 to 15% below the measured edge of absorption, by our tests."], "caution": "Some of these results are doubtful; see the notes after them.", "values": {"has_imaginary_modes": true, "most_imaginary_frequency_cm-1": -35, "most_imaginary_at": "q = (1, 0, 0) ≡ (0, 1, 0)", "highest_frequency_cm-1": 870, "optical_frequencies_at_gamma_cm-1": [32, 54, 60, 87, 122, 133, 135, 136, 165, 191, 194, 196, 208, 231, 239, 248, 253, 259, 267, 270, 311, 314, 320, 335, 349, 364, 365, 378, 403, 406, 417, 417, 455, 462, 481, 488, 539, 562, 589, 589, 598, 610, 726, 783, 869], "frequencies_at_zone_boundary_cm-1": {"q = (1, 0, 0) ≡ (0, 1, 0)": [-35, 50, 63, 74, 98, 113, 114, 121, 129, 132, 148, 158, 193, 204, 209, 213, 225, 232, 238, 240, 254, 276, 280, 296, 316, 318, 331, 347, 347, 387, 394, 405, 421, 425, 450, 460, 471, 478, 499, 539, 588, 591, 595, 606, 729, 743, 777, 866], "q = (1/2, 1/2, 0)": [-17, 56, 60, 63, 96, 101, 110, 111, 136, 137, 140, 149, 174, 202, 204, 213, 221, 223, 240, 253, 258, 260, 286, 310, 316, 318, 333, 351, 368, 384, 385, 398, 411, 413, 428, 467, 475, 489, 501, 543, 579, 591, 600, 603, 714, 757, 772, 870], "q = (1/2, 1/2, 1/2)": [28, 61, 86, 94, 106, 106, 111, 118, 129, 154, 164, 167, 184, 208, 214, 216, 228, 241, 242, 253, 255, 278, 315, 316, 323, 332, 336, 339, 345, 366, 388, 391, 410, 412, 433, 444, 472, 509, 551, 558, 568, 596, 601, 602, 726, 732, 828, 840], "q = (0, 0, 1/2)": [48, 48, 78, 78, 99, 99, 113, 113, 146, 146, 184, 184, 189, 189, 217, 217, 225, 225, 231, 231, 287, 287, 303, 303, 328, 328, 355, 355, 371, 371, 386, 386, 412, 412, 427, 427, 476, 476, 547, 547, 592, 592, 602, 602, 737, 737, 842, 842], "q = (1, 0, 1/2) ≡ (0, 1, 1/2)": [59, 59, 93, 93, 95, 95, 128, 128, 146, 146, 173, 173, 187, 187, 214, 214, 233, 233, 248, 248, 272, 272, 303, 303, 336, 336, 339, 339, 362, 362, 374, 374, 430, 430, 435, 435, 484, 484, 564, 564, 572, 572, 600, 600, 734, 734, 830, 830]}, "dispersion_cm-1": {"(ζ, 0, 0)": {"ζ = 0": [0, 0, 0, 35, 54, 64, 87, 122, 133, 135, 136, 172, 191, 194, 196, 214, 231, 239, 248, 257, 259, 267, 302, 314, 320, 331, 349, 364, 365, 366, 378, 406, 417, 417, 450, 455, 462, 481, 490, 562, 582, 589, 598, 610, 726, 742, 783, 869], "ζ = 1/2*": [-27, 49, 63, 73, 79, 97, 116, 131, 133, 136, 140, 173, 174, 192, 193, 209, 215, 234, 240, 255, 257, 276, 277, 298, 318, 324, 338, 347, 366, 375, 385, 398, 415, 420, 437, 459, 474, 492, 498, 545, 585, 586, 597, 603, 731, 746, 767, 869], "ζ = 1": [-35, 50, 63, 74, 98, 113, 114, 121, 129, 132, 148, 158, 193, 204, 209, 213, 225, 232, 238, 240, 254, 276, 280, 296, 316, 318, 331, 347, 347, 387, 394, 405, 421, 425, 450, 460, 471, 478, 499, 539, 588, 591, 595, 606, 729, 743, 777, 866]}, "(0, ζ, 0)": {"ζ = 0": [0, 0, 0, 32, 54, 60, 87, 122, 133, 135, 137, 165, 193, 194, 196, 208, 239, 248, 248, 253, 262, 267, 270, 311, 320, 335, 345, 349, 364, 377, 402, 403, 406, 417, 436, 455, 481, 488, 489, 539, 589, 589, 598, 610, 708, 747, 783, 869], "ζ = 1/2*": [-18, 23, 42, 69, 83, 107, 108, 117, 121, 135, 138, 166, 178, 195, 206, 211, 225, 235, 241, 247, 258, 277, 281, 307, 325, 333, 333, 350, 361, 363, 396, 396, 419, 420, 452, 453, 477, 481, 496, 538, 586, 595, 600, 602, 713, 745, 788, 868], "ζ = 1": [-35, 50, 63, 74, 98, 113, 114, 121, 129, 132, 148, 158, 193, 204, 209, 213, 225, 232, 238, 240, 254, 276, 280, 296, 316, 318, 331, 347, 347, 387, 394, 405, 421, 425, 450, 460, 471, 478, 499, 539, 588, 591, 595, 606, 729, 743, 777, 866]}, "(0, 0, ζ)": {"ζ = 0": [0, 0, 0, 54, 59, 87, 122, 124, 135, 136, 152, 169, 191, 194, 196, 209, 231, 239, 248, 259, 263, 267, 311, 314, 320, 329, 349, 364, 365, 378, 392, 406, 415, 417, 417, 455, 462, 481, 535, 562, 581, 589, 598, 610, 726, 773, 783, 869], "ζ = 1/4*": [23, 42, 58, 69, 82, 94, 108, 124, 141, 142, 168, 176, 190, 195, 195, 215, 228, 234, 237, 243, 275, 278, 308, 314, 327, 329, 337, 365, 367, 379, 393, 396, 409, 416, 420, 443, 467, 481, 539, 555, 585, 593, 599, 608, 730, 752, 811, 863], "ζ = 1/2": [48, 48, 78, 78, 99, 99, 113, 113, 146, 146, 184, 184, 189, 189, 217, 217, 225, 225, 231, 231, 287, 287, 303, 303, 328, 328, 355, 355, 371, 371, 386, 386, 412, 412, 427, 427, 476, 476, 547, 547, 592, 592, 602, 602, 737, 737, 842, 842]}}, "density_of_states": {"bin_width_cm-1": 50, "percent_of_modes": [2, 7, 11, 8, 11, 7, 10, 8, 8, 5, 3, 7, 2, 0, 4, 2, 1, 2], "percent_imaginary": 0.2}, "mean_frequency_cm-1": null, "zero_point_energy_meV_per_atom": null, "vibrational_entropy_J_per_K_mol_atoms": null, "isochoric_heat_capacity_J_per_K_mol_atoms": null}, "structure": {"cell": {"a": 7.077, "b": 9.462, "c": 7.559, "beta": 113.8}, "sites": [["Ba", "4e", 0, 0.3314, 0.25], ["Ga", "4e", 0, 0.6895, 0.25], ["Nb", "4a", 0, 0, 0], ["O", "4e", 0, 0.0541, 0.25], ["O", "8f", 0.089, 0.1971, 0.5991], ["O", "8f", 0.2073, 0.4323, 0.9064]], "relaxed_in": "r²SCAN", "starting_structure": "a calculated one from the Alexandria database"}, "ground_state": {"method": "r²SCAN", "program": "our DFT code", "energy_above_hull_meV_per_atom": 33, "magnetic_order": "none"}, "notes_on_the_results": {"notes": ["There are imaginary modes at 2 of the 6 wavevectors that were calculated. The lowest calculated mode is 35i cm⁻¹ at the zone-boundary point q = (1, 0, 0) ≡ (0, 1, 0). It has 66% of its kinetic energy on Nb and 30% on Ba, and moves the atoms mostly along c. Nb moves furthest. So the crystal would distort at 0 K, unless zero-point motion prevents it. Heat can make such a structure stable, which harmonic phonons can't show.", "The optical frequencies at Γ are without the shift of the longitudinal modes, which takes none above the highest.", "The sums over the modes don't count as values, since they need every mode to be real. With every imaginary mode, which is 0.2% of all, taken as a real one of the same size, the sums over the zone give a mean frequency of 339 cm⁻¹, a zero-point energy of 63.0 meV per atom, and at 298 K an entropy of 21.5 and a heat capacity of 19.5 J/(K·mol of atoms). The lowest gap in the spectrum runs from 610 to 708 cm⁻¹."]}, "run_times": {"this_property": ["Our DFT code, r²SCAN single point (16 atoms, 96 k-points): 33 s on 4 vCPUs (AMD EPYC).", "Our DFT code, r²SCAN single point, 121 runs: from 6 s (16 atoms, 96 k-points) to 32 s (32 atoms, 48 k-points) on 16 vCPUs, summing to 36 min.", "Our DFT code, r²SCAN DFPT permittivity and Born charges with their ground state (16 atoms, 45 k-points, further k-points of its own for the field's response): 20 s on 16 vCPUs (AMD EPYC).", "phonopy, phonon spectrum and thermal properties from given force constants (16 atoms): 11 s on 4 vCPUs (Intel Xeon).", "phonopy, phonon density of states from given force constants (16 atoms): 4 s on 4 vCPUs (Intel Xeon).", "phonopy, phonon dispersion from given force constants (16 atoms): 1 s on 4 vCPUs (Intel Xeon).", "Together these used 9.7 vCPU-hours."]}}